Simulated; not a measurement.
{"material": "Ir(001) on ZrO₂(101) (tetragonal zirconia structure)", "family": "metal films on oxides and halides", "design": {"metal": "Ir(001)", "substrate": "t-ZrO2(101)"}, "interface": "Ir(001) on ZrO₂(101) (tetragonal zirconia structure)", "metal_structure": "fcc", "model": "A clean film on a clean face, at 0 K. It is strained to a common cell with at least six of its atoms to a layer, and never to a smaller one or a multiple of that, even where the two lattices match, so it usually meets the face at many different sites. The work of adhesion is the work to part them, or twice the metal's surface energy if that is less. The contact angle follows from it by the Young–Dupré equation.", "method": "r²SCAN+rVV10 with PAW at 450 eV, in the DFT code. The learned potential PET-MAD searched for the face's reconstruction and the film's placing, and DFT relaxed the lowest that it found, with the ceramic's lower half held and the film's outer layers rigid. There is no dipole correction. Each material's crystal and surface energy, and an insulator's band edges, were calculated once beforehand, and aren't among this design's timed runs.", "check_against_measurements": {"summary": "The work of adhesion was compared with published wetting, mostly read at second hand (Harding 1970, Ogino 1973, Li 1992, Gladkikh 2015, and others). Nearly all is of liquid drops, whose works were divided by 0.78, the median ratio of the liquids' measured tensions to the calculated surface energies. On 46 pairs, changes were 0.73 J/m² off, against 0.84 for predicting none, but changes of substrate alone were no better than predicting none, and Fe, Co and Ni on silica came out about 1 J/m² too low. So the least change is supported only for a change of metal. A single contact angle, fitted to all pairs, does better, at 0.60. Pairs that reacted in the laboratory were left out, though some are allowed here, such as Ti on MgO. The angle was not scored, and the height and the barrier are unchecked. Three pairs that were found later, on Y₂O₃ and BaTiO₃, were missed by 0.4 to 0.6 J/m², and leave those figures nearly as they are. Only 16 of the listed crystals were compared, so the rest are unchecked, as are films of Sb, Bi and compounds.", "properties": {"work of adhesion": {"bar": "missed, with an error in a change of 0.73 J/m² where at most 0.45 was allowed, and 73% of signs right where 80% were needed", "least_change_taken_as_resolved": "0.8 J/m²"}}, "failed": {"a work of adhesion's change between two substrates": "an error in a change of 0.68 J/m², against a bar of 0.45 and 0.60 for predicting no change"}}, "known_limit": "The work to part is the strained film's, while the metal's surface energy is the unstrained one. The contact angle, the cap on the work of adhesion and any interface energy therefore mix the two, and may be biased where the strain changes the film's area by over 5%, as it does in this cell. The size of that bias wasn't calculated.", "work_of_adhesion_J_per_m2": 1.65, "work_to_part_J_per_m2": 1.65, "work_to_part_before_sides_relax_J_per_m2": 2.44, "work_to_part_by_PET_MAD_J_per_m2": 0.84, "given_back_as_sides_relax_J_per_m2": {"film": 0.13, "ceramic": 0.66}, "contact_angle_degrees": 122, "metal_surface_energy_J_per_m2": 3.55, "ceramic_surface_energy_mean_of_both_faces_J_per_m2": 1.48, "first_layer_above_highest_ceramic_atom_angstrom": 1.56, "first_layer_to_nearest_ceramic_atom": {"Ir–O": {"least_angstrom": 2.04, "mean_angstrom": 2.49, "film_atoms": 10, "film_atoms_near_the_least": 6, "near_means_within_angstrom": 0.35}, "Ir–Zr": {"least_angstrom": 2.79, "mean_angstrom": 3.14, "film_atoms": 10, "film_atoms_near_the_least": 5, "near_means_within_angstrom": 0.35}}, "in_the_top_angstrom_of_a_cell_of_the_bare_face": "2 O and 2 Zr", "area_angstrom2": 68.1, "film_principal_strains": [-0.0209, -0.0532], "angle_as_laid_between_film_shortest_in_plane_bond_and_face_shortest_repeat_degrees": 14.1, "k_mesh": [4, 3, 1], "electron_barrier_with_HSE06_edges_eV": 2.35, "ceramic_HSE06_gap_on_its_mesh_eV": 5.71, "barrier_range_over_the_middle_atoms_eV": 0.61, "barrier_definition": "The bulk's HSE06 conduction edge, lined up on the electrostatic potential at the slab's middle atoms, less the slab's r²SCAN+rVV10 Fermi level. The range is the span of those atoms' line-ups. That span is between single sites of a thin, relaxed slab, and isn't the mean's error. In 173 test designs the innermost atoms alone moved the mean by at most about 0.25 eV.", "bulk_HSE06_and_r2SCAN_edges_seconds_on_16_CPUs": 43, "structure_relaxed_by_PET_MAD": {"cell_angstrom": [[-6.321, 3.593, 0.0], [-6.321, -7.187, 0.0], [0.0, 0.0, 26.496]], "elements": ["O", "O", "O", "O", "O", "O", "Zr", "Zr", "Zr", "Zr", "Zr", "Zr", "O", "O", "O", "O", "O", "O", "O", "O", "O", "O", "O", "O", "Zr", "Zr", "Zr", "Zr", "Zr", "Zr", "O", "O", "O", "O", "O", "O", "O", "O", "O", "O", "O", "O", "Zr", "Zr", "Zr", "Zr", "Zr", "Zr", "O", "O", "O", "O", "O", "O", "Ir", "Ir", "Ir", "Ir", "Ir", "Ir", "Ir", "Ir", "Ir", "Ir", "Ir", "Ir", "Ir", "Ir", "Ir", "Ir", "Ir", "Ir", "Ir", "Ir", "Ir", "Ir", "Ir", "Ir", "Ir", "Ir", "Ir", "Ir", "Ir", "Ir", "Ir", "Ir", "Ir", "Ir", "Ir", "Ir", "Ir", "Ir", "Ir", "Ir"], "positions_angstrom": [[-7.342, -1.609, 5.5], [-7.342, -5.202, 5.5], [-7.342, 1.985, 5.5], [-10.836, -3.549, 5.751], [-4.515, 0.044, 5.751], [-4.515, -3.549, 5.751], [-5.489, -5.314, 6.36], [-5.489, 1.873, 6.36], [-5.489, -1.721, 6.36], [-8.568, -3.668, 6.455], [-2.247, -0.074, 6.455], [-8.568, -0.074, 6.455], [-9.403, -1.803, 7.049], [-9.403, -5.397, 7.049], [-3.082, -1.803, 7.049], [-6.687, -3.484, 7.276], [-0.366, 0.109, 7.276], [-6.687, 0.109, 7.276], [-5.256, -5.293, 8.438], [-5.256, 1.894, 8.438], [-5.256, -1.7, 8.438], [-8.82, -3.594, 8.737], [-2.499, 0.0, 8.737], [-8.82, 0.0, 8.737], [-9.674, -1.797, 9.327], [-3.353, 1.797, 9.327], [-3.353, -1.797, 9.327], [-6.514, -3.594, 9.327], [-0.192, 0.0, 9.327], [-6.514, -0.0, 9.327], [-7.397, -1.768, 9.845], [-7.38, -5.386, 9.98], [-7.386, 1.802, 9.986], [-10.927, -3.516, 10.168], [-4.601, 0.078, 10.197], [-4.666, -3.541, 10.27], [-9.453, -1.796, 11.524], [-9.543, -5.329, 11.453], [-3.209, -1.759, 11.394], [-7.108, -3.49, 11.75], [-0.404, -0.017, 11.642], [-6.684, -0.014, 11.649], [-7.576, -1.674, 12.429], [-7.581, -5.404, 12.325], [-7.592, 1.793, 12.255], [-10.919, -3.508, 12.219], [-4.399, 0.058, 12.244], [-4.36, -3.559, 12.337], [-5.471, -5.259, 12.436], [-5.421, 1.785, 12.935], [-5.295, -1.748, 12.937], [-9.42, -3.827, 13.596], [-2.461, -0.033, 13.096], [-8.749, 0.163, 13.12], [-16.334, 1.065, 15.09], [-13.174, -0.837, 15.209], [-12.529, -3.315, 15.195], [-15.694, -1.528, 15.209], [-15.059, -4.04, 15.106], [-14.46, -6.613, 15.06], [-18.229, -2.221, 15.006], [-17.639, -4.831, 14.983], [-10.693, -0.121, 15.29], [-13.804, 1.652, 15.231], [-9.07, -1.016, 17.132], [-12.234, 0.796, 17.167], [-11.598, -1.755, 17.115], [-14.762, 0.066, 17.14], [-14.153, -2.457, 17.124], [-13.52, -4.982, 17.028], [-17.312, -0.673, 17.139], [-16.68, -3.168, 16.999], [-16.029, -5.655, 17.069], [-19.174, -3.862, 17.036], [-16.349, 0.963, 19.079], [-13.188, -0.834, 19.079], [-12.556, -3.35, 19.079], [-15.717, -1.553, 19.079], [-15.084, -4.068, 19.079], [-14.452, -6.584, 19.079], [-18.245, -2.272, 19.079], [-17.613, -4.787, 19.079], [-10.66, -0.115, 19.079], [-13.82, 1.681, 19.079], [-9.08, -1.014, 20.996], [-12.24, 0.783, 20.996], [-11.608, -1.732, 20.996], [-14.768, 0.064, 20.996], [-14.136, -2.451, 20.996], [-13.504, -4.967, 20.996], [-17.297, -0.654, 20.996], [-16.665, -3.17, 20.996], [-16.033, -5.685, 20.996], [-19.193, -3.889, 20.996]]}, "structure_relaxed_by_DFT": {"cell_angstrom": [[-6.321, 3.593, 0.0], [-6.321, -7.187, 0.0], [0.0, 0.0, 26.496]], "elements": ["O", "O", "O", "O", "O", "O", "Zr", "Zr", "Zr", "Zr", "Zr", "Zr", "O", "O", "O", "O", "O", "O", "O", "O", "O", "O", "O", "O", "Zr", "Zr", "Zr", "Zr", "Zr", "Zr", "O", "O", "O", "O", "O", "O", "O", "O", "O", "O", "O", "O", "Zr", "Zr", "Zr", "Zr", "Zr", "Zr", "O", "O", "O", "O", "O", "O", "Ir", "Ir", "Ir", "Ir", "Ir", "Ir", "Ir", "Ir", "Ir", "Ir", "Ir", "Ir", "Ir", "Ir", "Ir", "Ir", "Ir", "Ir", "Ir", "Ir", "Ir", "Ir", "Ir", "Ir", "Ir", "Ir", "Ir", "Ir", "Ir", "Ir", "Ir", "Ir", "Ir", "Ir", "Ir", "Ir", "Ir", "Ir", "Ir", "Ir"], "positions_angstrom": [[-7.342, -1.609, 5.5], [-7.342, -5.202, 5.5], [-7.342, 1.985, 5.5], [-10.836, -3.549, 5.751], [-4.515, 0.044, 5.751], [-4.515, -3.549, 5.751], [-5.489, -5.314, 6.36], [-5.489, 1.873, 6.36], [-5.489, -1.721, 6.36], [-8.568, -3.668, 6.455], [-2.247, -0.074, 6.455], [-8.568, -0.074, 6.455], [-9.403, -1.803, 7.049], [-9.403, -5.397, 7.049], [-3.082, -1.803, 7.049], [-6.687, -3.484, 7.276], [-0.366, 0.109, 7.276], [-6.687, 0.109, 7.276], [-5.256, -5.293, 8.438], [-5.256, 1.894, 8.438], [-5.256, -1.7, 8.438], [-8.82, -3.594, 8.737], [-2.499, 0.0, 8.737], [-8.82, 0.0, 8.737], [-9.674, -1.797, 9.327], [-3.353, 1.797, 9.327], [-3.353, -1.797, 9.327], [-6.514, -3.594, 9.327], [-0.192, 0.0, 9.327], [-6.514, 0.0, 9.327], [-7.409, -1.76, 9.819], [-7.39, -5.388, 9.916], [-7.388, 1.805, 9.968], [-10.922, -3.526, 10.172], [-4.592, 0.064, 10.18], [-4.661, -3.527, 10.259], [-9.452, -1.778, 11.527], [-9.527, -5.371, 11.44], [-3.194, -1.771, 11.385], [-7.156, -3.487, 11.685], [-0.422, 0.006, 11.625], [-6.67, -0.01, 11.613], [-7.548, -1.677, 12.416], [-7.589, -5.367, 12.361], [-7.585, 1.802, 12.206], [-10.945, -3.466, 12.224], [-4.386, 0.074, 12.216], [-4.317, -3.566, 12.336], [-5.492, -5.221, 12.37], [-5.426, 1.785, 12.896], [-5.277, -1.74, 12.909], [-9.434, -3.885, 13.546], [-2.46, -0.072, 13.066], [-8.69, 0.167, 13.099], [-16.326, 1.022, 15.054], [-13.167, -0.858, 15.158], [-12.521, -3.33, 15.165], [-15.68, -1.58, 15.155], [-15.044, -4.071, 15.069], [-14.461, -6.628, 15.058], [-18.228, -2.257, 14.982], [-17.62, -4.853, 14.99], [-10.683, -0.149, 15.227], [-13.796, 1.637, 15.191], [-9.057, -1.034, 17.064], [-12.217, 0.777, 17.087], [-11.581, -1.773, 17.062], [-14.751, 0.047, 17.076], [-14.13, -2.471, 17.059], [-13.503, -4.995, 16.992], [-17.302, -0.686, 17.064], [-16.668, -3.182, 16.982], [-16.022, -5.679, 17.018], [-19.17, -3.888, 16.999], [-16.334, 0.947, 19.046], [-13.174, -0.85, 19.046], [-12.541, -3.365, 19.046], [-15.702, -1.569, 19.046], [-15.07, -4.084, 19.046], [-14.438, -6.6, 19.046], [-18.23, -2.287, 19.046], [-17.598, -4.803, 19.046], [-10.645, -0.131, 19.046], [-13.806, 1.666, 19.046], [-9.065, -1.03, 20.963], [-12.225, 0.767, 20.963], [-11.593, -1.748, 20.963], [-14.754, 0.048, 20.963], [-14.122, -2.467, 20.963], [-13.49, -4.982, 20.963], [-17.282, -0.67, 20.963], [-16.65, -3.186, 20.963], [-16.018, -5.701, 20.963], [-19.179, -3.904, 20.963]]}, "notes_on_the_results": {"warnings": ["The ceramic's top, from which the height is taken, is at its highest O, and 0.40 Å above the bare face's. Of the atoms in its outer 1 Å, 1 of 6 O has risen by 0.40 Å, 2 of 6 Zr have risen by 0.17 to 0.22 Å and 1 of 6 O has sunk by 0.54 Å. The rest have kept their heights within 0.1 Å."]}, "run_times": ["search of a film's placings with PET-MAD (94 atoms): 92 s on 16 vCPUs (AMD EPYC).", "r²SCAN+rVV10 relaxation of a slab, 5 runs (40 to 94 atoms): 31 to 335 s each on 16 vCPUs (AMD EPYC).", "r²SCAN+rVV10 levels of a slab (94 atoms): 66 s on 16 vCPUs (AMD EPYC)."]}